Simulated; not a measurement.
{"formula": "P2S7", "space_group": "P2_1/c", "property": "Seebeck coefficient against doping and temperature", "of": {"carriers": "holes"}, "method": {"name": "Boltzmann equation at a constant relaxation time, on r²SCAN's bands with spin–orbit coupling and without rVV10", "program": "The DFT code and BoltzTraP2 26.3.1", "known_error": "In our only tests with gaps over 1 eV in r²SCAN, on three oxides and TiCoSb, whose gaps reach 2.2 eV, it fell short of all 14 measured coefficients, typically by a third. Our checks add no k-points between the lines that a note describes, so a value can occasionally be off by several times what they show, above all where many bands cross near an edge, as in a supercell."}, "notes": ["Each mass is that of one parabolic band with as many holes and the same conductivity or Seebeck coefficient.", "The values without an axis are for grains of all orientations side by side. In so low a symmetry the axes are the conductivity's principal ones, which are found anew at each doping and temperature.", "While one sign of carrier conducts, the coefficient depends on how the relaxation time changes with energy, and not on its length. The second set of values has scattering in proportion to the density of states, which in doped crystals missed measurements by more, nearly always falling short, and sometimes had the wrong sign.", "The highest power factor is sought among the dopings of 10¹⁷ to 10²¹ per cm³ that give the coefficient the carriers' own sign, and leave the Fermi level within 0.5 eV of the gap.", "Doping only moves the Fermi level in the static crystal's bands, which is crude at 10²¹ per cm³. Phonon drag and polarons are left out, and whether the crystal can be so doped or so heated isn't calculated.", "The remaining notes are on the crystal's structure and ground state.", "The gap in r²SCAN+rVV10 is typically 20 to 30% too narrow, by our tests."], "structure": {"cell": {"a": 6.506, "b": 10.755, "c": 12.64, "beta": 93.64}, "sites": [["P", "4e", 0.02, 0.1824, 0.1005], ["P", "4e", 0.3432, 0.7059, 0.8197], ["S", "4e", 0.0325, 0.6461, 0.8224], ["S", "4e", 0.0766, 0.2204, 0.9414], ["S", "4e", 0.1533, 0.6571, 0.1058], ["S", "4e", 0.2336, 0.0708, 0.1548], ["S", "4e", 0.2875, 0.6205, 0.3942], ["S", "4e", 0.404, 0.7404, 0.6605], ["S", "4e", 0.4476, 0.0969, 0.6187]], "relaxed_in": "r²SCAN+rVV10", "starting_structure": "a calculated one from the Materials Project"}, "values": {"net_doping_per_cm3": [1e+18, 1e+19, 1e+20, 1e+21], "seebeck_coefficient_microvolt_per_K": {"300 K": [610, 412, 217, 41], "600 K": [684, 485, 288, 105], "900 K": [737, 538, 341, 154]}, "seebeck_coefficient_with_scattering_by_density_of_states_microvolt_per_K": {"300 K": [563, 366, 176, 0], "600 K": [639, 441, 243, 51], "900 K": [688, 490, 292, 97]}, "seebeck_coefficient_by_axis_microvolt_per_K": {"best conducting": {"300 K": [617, 419, 224, 41], "600 K": [685, 487, 290, 102], "900 K": [736, 537, 340, 150]}, "second": {"300 K": [599, 401, 207, null], "600 K": [677, 479, 282, null], "900 K": [null, null, null, null]}, "third": {"300 K": [586, 388, 192, 56], "600 K": [679, 481, 286, 123], "900 K": [745, 547, 350, 170]}}, "conductivity_over_relaxation_time_1e18_per_ohm_m_s": {"300 K": [0.016, 0.16, 1.5, 8.9], "600 K": [0.0098, 0.097, 0.94, 6.5], "900 K": [0.0063, 0.063, 0.61, 4.8]}, "conductivity_over_relaxation_time_by_axis_1e18_per_ohm_m_s": {"best conducting": {"300 K": [0.033, 0.33, 3.2, 21], "600 K": [0.021, 0.21, 2.1, 15], "900 K": [0.014, 0.14, 1.3, 11]}, "second": {"300 K": [0.0073, 0.073, 0.68, 3.5], "600 K": [0.0043, 0.042, 0.4, null], "900 K": [null, null, null, null]}, "third": {"300 K": [0.0064, 0.064, 0.58, 2.6], "600 K": [0.0035, 0.035, 0.33, 2.3], "900 K": [0.0023, 0.023, 0.22, 1.8]}}, "fermi_level_below_the_valence_band_top_eV": {"300 K": [-0.12, -0.06, 0.0, 0.11], "600 K": [-0.31, -0.19, -0.07, 0.08], "900 K": [-0.53, -0.35, -0.17, 0.03]}, "conductivity_mass_in_electron_masses": {"300 K": [1.8, 1.8, 1.9, 3.2], "600 K": [2.9, 2.9, 3.0, 4.3], "900 K": [4.5, 4.5, 4.6, 5.9]}, "seebeck_mass_in_electron_masses": {"300 K": [2.5, 2.5, 2.4, 1.4], "600 K": [2.2, 2.2, 2.1, 1.9], "900 K": [2.2, 2.2, 2.2, 2.1]}, "highest_power_factor_over_relaxation_time_1e10_W_per_m_K2_s": {"300 K": 7.4, "600 K": 10, "900 K": 12}, "doping_at_that_power_factor_per_cm3": {"300 K": 2e+20, "600 K": 3e+20, "900 K": 6e+20}, "seebeck_coefficient_at_that_power_factor_microvolt_per_K": {"300 K": 176, "600 K": 189, "900 K": 189}, "gap_of_these_bands_eV": 2.26}, "ground_state": {"method": "r²SCAN+rVV10", "program": "dft", "energy_above_hull_meV_per_atom": 0, "magnetic_order": "none"}, "notes_on_the_results": {"notes": ["The bands have a gap of 2.26 eV, against a gap of 2.27 eV without spin–orbit coupling.", "The sums count the calculated bands' states within 1.2 eV of the band edges, with BoltzTraP2's limit on the Fermi function's argument (fd._FD_XMAX) set to 60. For the second set, our script finds the mean squared velocity at each energy in bins of 0.005 meV, on up to eight randomly shifted k-meshes.", "BoltzTraP2 interpolated the bands from 169 k-points that symmetry leaves distinct, and misses further points near the edges by about 2 meV. The crystal's lattice planes lie up to 12.6 Å apart, so each k-point near a band edge was put on a line of 12 across the zone, at right angles to those planes. As a check, the sums were repeated with lines of half as many, and with a Fourier series that is smoother from one line to the next, each time with other random shifts. That changes the given tables of Seebeck coefficients and conductivities by 5% or less, with a coefficient's size taken as at least 86 μV/K and at most 500. Any that it changes by over 5%, or doesn't give, is null, as is an axis's coefficient wherever its conductivity is. So is any mass or power factor that rests on one, or itself changes by over 10%, or whose best doping isn't settled."]}, "run_times": {"this_property": ["r²SCAN single point (36 atoms, 12 k-points): 14 s on 4 vCPUs (AMD EPYC).", "r²SCAN single point (36 atoms, 54 k-points): 11 s on 16 vCPUs (AMD EPYC).", "r²SCAN single point with band energies, 3 runs (36 atoms, 12 k-points): from 10 s (bands at 9 k-points) to 25 s (bands at 61 k-points) on 16 vCPUs (AMD EPYC), summing to 51 s.", "r²SCAN+SOC single point with band energies, 3 runs (36 atoms, 12 k-points): from 19 s (bands at 5 k-points) to 1.7 min (bands at 61 k-points) on 16 vCPUs (AMD EPYC), summing to 2.7 min.", "r²SCAN+SOC single point with band energies (36 atoms, 12 k-points, bands at 113 k-points): 5.0 min on 16 vCPUs (Intel Xeon).", "BoltzTraP2, band interpolation and Boltzmann transport, 3 runs (36 atoms, 31 bands): from 16 s (169 irreducible k-points) to 19 s (100 irreducible k-points) on 4 vCPUs (AMD EPYC), summing to 52 s.", "Together these used 2.4 vCPU-hours."]}}